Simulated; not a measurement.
{"formula": "HoAuIn", "space_group": "P-62m", "property": "electron–phonon coupling and superconductivity", "method": {"name": "Harmonic phonons and their coupling to the electrons by linear response in r²SCAN, without spin–orbit coupling, and then the isotropic Eliashberg equations, with an assumed μ* of 0.13, the conventional value (arXiv:cond-mat/9604124), which we take at the phonons' root mean square energy", "program": "our DFT code", "known_error": "In our tests on 39 superconductors it gave 0.3 to 5.5 times the measured transition temperature, and typically 1.3 times, on 20 its λ was typically 1.5 times the value inferred from experiment, and a few metals that hardly superconduct, or don't, got transitions of up to 12 K, but no crystal in those tests has 4f moments."}, "notes": ["The mesh of phonons stands for a supercell 15 Å wide. The electrons' smearing of 0.4 eV, with which the phonons were calculated, can hide a weak charge-density wave. For the sums over the Fermi surface, the phonons and their coupling were interpolated onto a much denser mesh.", "The 4f moments of Ho, which would break the pairs and could remove any transition, are left out. Spin–orbit coupling is left out, which may matter with Au.", "A transition temperature of zero means that none was found down to 0.1 K.", "The remaining notes are on the crystal's structure and ground state.", "Ho is calculated as trivalent, with its 4f electrons held in the core, so their moment and levels are left out. Its PAW file is pslibrary's, regenerated with an added f projector that was set by agreement with VASP.", "The ground state's values with spin–orbit coupling are our DFT code's without it, plus the changes that VASP finds in r²SCAN, since our DFT code can't add it with our PAW files that hold 4f electrons in the core."], "caution": "The crystal's structure or ground state is in some doubt; see the notes after the results.", "values": {"electron_phonon_coupling_lambda": 0.31, "lambda_by_the_element_that_moves": {"Ho": 0.09, "Au": 0.15, "In": 0.07}, "three_lowest_branches_share_of_lambda_percent": 46, "most_strongly_coupled_share_of_the_zone_that_gives_half_of_lambda_percent": 32, "superconducting_temperature_without_4f_moments_K": 0.0, "superconducting_temperature_at_other_mu_star_without_4f_moments_K": {"0.10": 0, "0.16": 0}, "superconducting_temperature_anisotropic_without_4f_moments_K": 0.0, "sommerfeld_coefficient_with_phonon_enhancement_mJ_per_K2_per_mol_of_formula_units": 2.9, "states_of_both_spins_at_fermi_level_per_eV_per_atom": 0.31, "plasma_energy_eV": 3.5, "root_mean_square_fermi_speed_1e6_m_per_s": 0.58, "coupling_weighted_logarithmic_mean_phonon_energy_meV": 7.0, "coupling_weighted_root_mean_square_phonon_energy_meV": 9.5, "lambda_times_mean_square_phonon_energy_meV2": 28, "phonon_energy_below_which_half_of_lambda_lies_meV": 7.4, "highest_phonon_energy_meV": 21}, "structure": {"cell": {"a": 7.719, "c": 3.901}, "sites": [["Ho", "3f", 0.403, 0, 0], ["Au", "1a", 0, 0, 0], ["Au", "2d", "1/3", "2/3", 0.5], ["In", "3g", 0.7371, 0, 0.5]], "relaxed_in": "r²SCAN", "starting_structure": "a measured one from the Crystallography Open Database"}, "ground_state": {"method": "r²SCAN", "program": "our DFT code", "energy_above_hull_meV_per_atom": 0, "magnetic_order_without_4f_moments": "none"}, "notes_on_the_results": {"notes": ["With an eighth of the points on the mesh for the Fermi surface, λ comes out within 1%. The full mesh's density of states is within 3% of the converged one. There were 2 runs, in which the phonons' mesh, the k-points and the Fermi surface's mesh stood for supercells of the following widths. At 12, 35 and 94 Å, the softest phonons depended much on their interpolation, and λ was 0.31. The run at 15, 31 and 93 Å gave this result.", "The remaining notes are on the crystal's structure and ground state.", "Learned potentials relaxed some other structures of this formula and put them higher, and DFT didn't calculate them, so one may still be lower."]}, "run_times": {"this_property": ["Our DFT code, r²SCAN single point, 2 runs (9 atoms): 11 s (54 k-points) and 48 s (637 k-points) on 4 vCPUs (Intel Xeon).", "Our DFT code, r²SCAN relaxation (9 atoms, 250 k-points, 6 steps): 40 s on 4 vCPUs (Intel Xeon).", "Our DFT code, r²SCAN relaxation (9 atoms, 637 k-points, 5 steps): 11 s on 16 vCPUs (AMD EPYC).", "Our DFT code, r²SCAN DFPT electron–phonon coupling with its ground state, Boltzmann resistivity and Eliashberg equations, 2 runs (9 atoms): 17 min (128 k-points, 16-point q-mesh, 3,456-point fine k- and q-mesh) and 17 min (324 k-points, 12-point q-mesh, 6,144-point fine k- and q-mesh) on 60 vCPUs (Intel Xeon).", "Together these used 34 vCPU-hours."]}}